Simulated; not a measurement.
{"formula": "Ti5RuIr4", "space_group": "P4/mmm", "property": "optical response and colour of a metal", "method": {"name": "r²SCAN", "program": "dft", "known_error": "In our tests on 21 metals, its reflectance near 633 nm missed the measured one by 4 percentage points in the median, but by 19 to 28 in copper, TiN and AuAl₂, and in an earlier test by 38 in VN."}, "notes": ["The spectrum is that of independent particles, without local fields or spin–orbit coupling. The free electrons' damping isn't calculated, but taken as 0.1 eV. The transitions between bands are smeared by 0.1 eV, and their lifetimes, which would smooth peaks and dips, are left out.", "A reflectance is a flat surface's at normal incidence, and the colour is that of its mirror reflection in daylight. They and ε are means over polarisations. The film is free-standing and has that mean ε, and the sunlight is AM1.5G. The sphere is far smaller than the wavelength, and a value for a range is a mean over photon energy. The dip is the lowest clear local minimum from 390 to 750 nm, and its place is only rough.", "The lowest plasmon is taken as the first energy at which ε₁ rises through zero with an ε₂ under 2, or under 5 if that zero is sharp. The strongest peak of energy loss can lie far higher. Over 8 eV ε₁ often grazes zero, so the plasmon can be many eV wide, and another zero could have counted. Its energy hasn't been tested against measurement."], "structure": {"cell": {"a": 3.162, "c": 14.829}, "sites": [["Ti", "1a", 0, 0, 0], ["Ti", "2g", 0, 0, 0.1993], ["Ti", "2g", 0, 0, 0.4002], ["Ru", "1d", 0.5, 0.5, 0.5], ["Ir", "2h", 0.5, 0.5, 0.0994], ["Ir", "2h", 0.5, 0.5, 0.2986]], "relaxed_in": "r²SCAN", "starting_structure": "a calculated one from the Alexandria database"}, "values": {"unscreened_plasma_energy_of_free_electrons_eV": 5.36, "least_unscreened_plasma_energy_over_polarisations_eV": 3.88, "polarisation_of_plasmon_and_onset": "across c", "lowest_plasmon_eV": 11.51, "interband_onset_eV": null, "reflectance_percent": {"450 nm": 53, "550 nm": 50, "633 nm": 44, "650 nm": 43}, "permittivity_at_633_nm": {"ε1": 13, "ε2": 17}, "dip_in_reflectance": {"wavelength_nm": 670, "reflectance_percent": 42}, "interband_ε2": {"0.5 eV": 61, "0.75 eV": 32, "1 eV": 23, "1.25 eV": 16, "1.5 eV": 15, "2 eV": 17, "3 eV": 26, "5 eV": 14}, "colour_CIELAB": {"L*": 75, "a*": -2, "b*": -5, "C*": 5}, "sunlight_absorbed_by_an_opaque_piece_percent": 43, "daylight_through_a_10_nm_film_percent": 20, "width_of_hyperbolic_range_eV": 0.0, "absorption_of_a_small_sphere_in_water_um2_per_um3": {"400 to 700 nm": 8.3, "700 to 1350 nm": 6.9}, "mean_interband_ε2_from_800_to_2500_nm": 26}, "ground_state": {"method": "r²SCAN", "program": "dft", "energy_above_hull_meV_per_atom": 76, "magnetic_order": "none"}, "notes_on_the_results": {"notes": ["The free electrons' plasma energy is 5.36 eV (6.0 across c and 3.9 along c). The plasmon is given for light polarised across c, where the crystal conducts best. That polarisation's ε₁ first rises through zero at 1.69 eV, but with an ε₂ of 11 that is too damped to count as a plasmon. The lowest zero that is sharp, or has little loss, is the plasmon at 11.51 eV.", "Up to 8 eV, the mean ε₂ of the transitions between bands has a local peak of 26 at 3.0 eV. For light polarised across c, the ε₂ of the transitions between bands is already over 1 at 0.3 eV, the lowest energy that is looked at, so no onset is given. A clear window, in which it stays under 1 just above the plasmon, is looked for only where the plasmon lies under 5 eV.", "At 633 nm, by axis, ε is 8.3 + 11i across c and 22 + 27i along c. Depending on the polarisation, it reflects 38% across c and 54% along c, a contrast of 16 points.", "Between 0.5 and 5 eV, a small sphere of it in water absorbs with its most prominent peak at 1.68 eV, where its cross-section for each volume is 11 μm² per μm³ and ε is −0.47 + 11i for the polarisation that absorbs most. By 5 eV that cross-section has risen further, to 34. The sphere's plasmon needs ε₁ near −3.5 and a small ε₂.", "From 2.96 eV to 3.58 eV, ε₁ is negative for one polarisation and positive for another, and that is the widest of several such stretches. But to count as hyperbolic it has to be larger in size than ε₂ in both, and no such range is 0.05 eV wide. Within that stretch it comes nearest at 3.36 eV, where ε is 4.7 + 24i across c and −2.6 + 21i along c."]}, "run_times": {"this_property": ["r²SCAN single point with independent-particle optics (10 atoms, 392 k-points, 175 bands, k·p interpolation between the k-points): 93 s on 4 vCPUs (AMD EPYC)."]}}